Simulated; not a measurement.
{"formula": "Sr2ZnAl4Si3", "space_group": "P-4m2", "property": "optical response and colour of a metal", "method": {"name": "r²SCAN", "program": "dft", "known_error": "In our tests on 21 metals, its reflectance near 633 nm missed the measured one by 4 percentage points in the median, but by 19 to 28 in copper, TiN and AuAl₂, and in an earlier test by 38 in VN."}, "notes": ["The spectrum is that of independent particles, without local fields or spin–orbit coupling. The free electrons' damping isn't calculated, but taken as 0.1 eV. The transitions between bands are smeared by 0.1 eV, and their lifetimes, which would smooth peaks and dips, are left out.", "A reflectance is a flat surface's at normal incidence, and the colour is that of its mirror reflection in daylight. They and ε are means over polarisations. The film is free-standing and has that mean ε, and the sunlight is AM1.5G. The sphere is far smaller than the wavelength, and a value for a range is a mean over photon energy. The dip is the lowest clear local minimum from 390 to 750 nm, and its place is only rough.", "The lowest plasmon is taken as the first energy at which ε₁ rises through zero with an ε₂ under 2, or under 5 if that zero is sharp. The strongest peak of energy loss can lie far higher. Over 8 eV ε₁ often grazes zero, so the plasmon can be many eV wide, and another zero could have counted. Its energy hasn't been tested against measurement."], "structure": {"cell": {"a": 4.492, "c": 10.201}, "sites": [["Sr", "2g", 0, 0.5, 0.2402], ["Zn", "1a", 0, 0, 0], ["Al", "1c", 0.5, 0.5, 0.5], ["Al", "1d", 0, 0, 0.5], ["Al", "2g", 0, 0.5, 0.8763], ["Si", "1b", 0.5, 0.5, 0], ["Si", "2g", 0, 0.5, 0.6257]], "relaxed_in": "r²SCAN", "starting_structure": "a calculated one from the Alexandria database"}, "values": {"unscreened_plasma_energy_of_free_electrons_eV": 5.09, "least_unscreened_plasma_energy_over_polarisations_eV": 1.59, "polarisation_of_plasmon_and_onset": "across c", "lowest_plasmon_eV": 13.57, "interband_onset_eV": null, "reflectance_percent": {"450 nm": 57, "550 nm": 55, "633 nm": 54, "650 nm": 54}, "permittivity_at_633_nm": {"ε1": 5.0, "ε2": 23}, "dip_in_reflectance": {"wavelength_nm": 660, "reflectance_percent": 54}, "interband_ε2": {"0.5 eV": 24, "0.75 eV": 30, "1 eV": 28, "1.25 eV": 21, "1.5 eV": 18, "2 eV": 23, "3 eV": 18, "5 eV": 6.0}, "colour_CIELAB": {"L*": 79, "a*": 0, "b*": -2, "C*": 2}, "sunlight_absorbed_by_an_opaque_piece_percent": 40, "daylight_through_a_10_nm_film_percent": 19, "width_of_hyperbolic_range_eV": 0.29, "absorption_of_a_small_sphere_in_water_um2_per_um3": {"400 to 700 nm": 12, "700 to 1350 nm": 4.6}, "mean_interband_ε2_from_800_to_2500_nm": 25}, "ground_state": {"method": "r²SCAN", "program": "dft", "energy_above_hull_meV_per_atom": 88, "magnetic_order": "none"}, "notes_on_the_results": {"notes": ["The free electrons' plasma energy is 5.09 eV (6.1 across c and 1.6 along c). The plasmon is given for light polarised across c, where the crystal conducts best. That polarisation's ε₁ first rises through zero at 1.99 eV, but with an ε₂ of 20 that is too damped to count as a plasmon. The lowest zero that is sharp, or has little loss, is the plasmon at 13.57 eV.", "Up to 8 eV, the mean ε₂ of the transitions between bands has a local peak of 24 at 2.1 eV. For light polarised across c, the ε₂ of the transitions between bands is already over 1 at 0.3 eV, the lowest energy that is looked at, so no onset is given. A clear window, in which it stays under 1 just above the plasmon, is looked for only where the plasmon lies under 5 eV.", "At 633 nm, depending on the polarisation, it reflects 53% across c and 56% along c, a contrast of 3 points.", "The absorption of a small sphere of it in water has no strong, clear peak between 0.5 and 5 eV, but rises to 65 μm² per μm³ by 5 eV. The sphere's plasmon needs ε₁ near −3.5 and a small ε₂.", "From 0.43 eV to 0.72 eV the crystal is hyperbolic: ε₁ is negative for one polarisation and positive for another, and in both larger in size than ε₂. The loss matters least at 0.60 eV, where ε is −74 + 47i across c and 23 + 17i along c. Its lower end is set by the positive ε₁, and just beyond it ε is 19 + 19i along c. Its upper end is set by the negative ε₁, and just beyond it ε is −45 + 46i across c."]}, "run_times": {"this_property": ["r²SCAN single point with independent-particle optics (10 atoms, 294 k-points, 147-point k-mesh for the optics, 100 bands, k·p interpolation between the k-points): 71 s on 4 vCPUs (AMD EPYC)."]}}